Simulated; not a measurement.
{"formula": "RbVOF3", "space_group": "Pbam", "property": "lattice thermal conductivity", "of": {"temperature_K": 300}, "method": {"name": "the phonons' Boltzmann equation with three-phonon, four-phonon and isotope scattering but none by spins, and wave-like tunnelling between branches, on forces from r²SCAN+U", "program": "The DFT code, phono3py 4.13 and FourPhonon 1.3, with our own scripts for the force constants", "known_error": "In our tests near 300 K, some in PBEsol, crystals that were too anharmonic for this method or had imaginary modes came out at 0.3 to 4 times the measured value."}, "notes": ["The crystal is taken as perfectly ordered, and any mixing of its elements on one kind of site, as in a solid solution, would usually lower the conductivity, and greatly if their masses differ widely.", "An element's sites are numbered in the order in which the structure lists them.", "Wavevectors q are in the reciprocal axes of the conventional cell.", "The remaining notes are on the crystal's structure and ground state.", "In our tests on five chlorides and bromides, the gap in r²SCAN with a U was up to 1.5 eV too narrow. We have tested no fluoride, whose gap may be several eV too narrow.", "r²SCAN+U can choose the wrong magnetic order, or give one to a crystal that really has none.", "A U can give moments to a compound with one d electron that really has none, as it does the metal SrVO₃, and VO₂, whose ions really pair."], "caution": "Some of these results are doubtful; see the notes after them.", "structure": {"cell": {"a": 6.746, "b": 14.847, "c": 3.87}, "sites": [["Rb", "4g", 0.193, 0.1682, 0], ["V", "4h", 0.1569, 0.4127, 0.5], ["O", "4h", 0.1114, 0.891, 0.5], ["F", "4g", 0.1101, 0.4145, 0], ["F", "4h", 0.0325, 0.2985, 0.5], ["F", "4h", 0.1553, 0.5438, 0.5]], "relaxed_in": "r²SCAN+U (U = 1 eV on V)", "starting_structure": "a calculated one from the Materials Project"}, "values": {"conductivity_W_per_m_K": null}, "ground_state": {"method": "r²SCAN+U", "program": "dft", "energy_above_hull_meV_per_atom": 3, "magnetic_order": "antiferromagnetic"}, "notes_on_the_results": {"notes": ["The conductivity isn't settled, since at 300 K the calculated widths of its phonons are on average 8.4% of their frequencies, and we trust this perturbation theory only up to 8%. The fitted force constants give no imaginary phonon.", "The solution itself came to 1.01 W/(m K), as a mean over directions. That and the figures below may be far off, and count as no values. In our tests, crystals that were too anharmonic mostly came out at 0.4 to 0.9 times their measured conductivities, but CuI at 4 times. The force constants were fitted to the forces in 30 randomly displaced supercells, with Born charges found by perturbation theory with PBEsol+U, on the crystal as relaxed in that, with a U of 2.4 eV on V.", "By direction, the solution came to 0.61 W/(m K) along a, 0.54 along b and 1.88 along c.", "The forces are those of the antiferromagnetic state that was calculated, at 0 K. Its spins or orbitals then have less symmetry than the crystal, so the fit averages the force constants over their domains, and misses the harmonic forces by 0.2%. Heat that the spins carry is left out, and so is their scattering of phonons. That scattering would lower the lattice's part, above all where the spins are disordered. In our test at 300 K, MnF₂, MnO and MnTe, and NiO and Fe₂O₃ with a U, came out at 0.7 to 1.4 times their measured conductivities, but Cr₂O₃ at 3.4 times.", "The heat capacity is 2.13 MJ/(m³ K). In displacements as large as classical thermal motion's, the cubic forces are 19% of the harmonic ones. The strongest bonds set that figure, which says little of a loosely held atom. Over all the modes, most of which carry little heat, the phonons' widths are on average 8.4% of their frequencies. Four-phonon collisions make 22% of the scattering of those that carry the heat.", "Half of the heat is carried by phonons below 83 cm⁻¹, and nine tenths below 416, in a spectrum that reaches 1058 and whose widest gap runs from 614 to 1004. Half is carried by free paths of over 2.0 nm, in modes that hold 3.5% of the heat capacity. Half is carried by phonons that are faster than 2.1 km/s, and half by those that live longer than 0.71 ps. These medians follow whichever modes still carry the heat, so more scattering can raise them. Those figures are of the mean over directions. In the worst one, half of the heat is carried by modes that hold 0.26% of the heat capacity, and the carriers' velocities have a median component that way of 1.4 km/s, and their lifetimes a median of 4.1 ps. In the best, those are 3.6%, 2.2 km/s and 0.49 ps.", "By frequency, in steps of 100 cm⁻¹ from zero, the shares of the heat are 54, 11, 6, 19, 5 and 5%. By branch, counted from the lowest at each wavevector, the first 6 carry 13, 12, 8, 4, 4 and 1%, and the other 66 together 57%.", "These are the 8 modes with the largest shares of the heat on this mesh of 273 wavevectors, each with its number of equivalent wavevectors, its frequency, speed and lifetime, and their joint share: branch 3 at q = (1/7, 0, 0), ×2, 24 cm⁻¹, 3.3 km/s, 11 ps, 2.5%; branch 4 at q = (1/7, 0, 1/13), ×4, 44 cm⁻¹, 4.1 km/s, 3.2 ps, 1.9%; branch 1 at q = (0, 1/3, 0), ×2, 16 cm⁻¹, 2.1 km/s, 17 ps, 1.7%; branch 2 at q = (1/7, 1/3, 1/13), ×8, 32 cm⁻¹, 2.1 km/s, 5.3 ps, 1.6%; branch 1 at q = (1/7, 0, 0), ×2, 15 cm⁻¹, 2.1 km/s, 16 ps, 1.6%; branch 2 at q = (1/7, 0, 1/13), ×4, 24 cm⁻¹, 2.4 km/s, 7.4 ps, 1.5%; branch 5 at q = (0, 1/3, 1/13), ×4, 43 cm⁻¹, 3.8 km/s, 2.6 ps, 1.4%; branch 2 at q = (0, 1/3, 1/13), ×4, 27 cm⁻¹, 2.4 km/s, 6.0 ps, 1.3%. The modes nearest Γ also stand for the longer waves that the mesh misses, so their shares, and those of the lowest frequencies, depend on the mesh. The four-phonon rates are sampled at random, so the lifetime and share of a mode that is scattered mostly that way can be far off.", "It would be 27% higher without four-phonon scattering, the same with one isotope of each element, and 1% lower by relaxation times, which treat every collision as resisting the flow. Tunnelling between modes gives 32% of it, or 0.32 W/(m K), which is left out of the shares of the heat above. Our own correction for the longest sound waves, which phono3py's mesh samples poorly, gives 6% of the conductivity. In grains of 100 nm, whose walls scatter every phonon, it is 0.97 W/(m K), or 96% as much. That includes 0.32 W/(m K) of tunnelling, which was calculated again with the walls' scattering added to the modes' widths. Of the heat in those grains, tunnelling aside, half is carried below 94 cm⁻¹ and nine tenths below 417, and the lowest three branches carry 30%. With tunnelling, the conductivity within such a grain is 0.56 W/(m K) along a, 0.51 along b and 1.83 along c. Tunnelling isn't calculated again for the mean values without four-phonon scattering and with one isotope of each element, but is held at 0.32 W/(m K).", "By the fitted force constants, the lowest optical mode at Γ is 38 cm⁻¹, moving the atoms mostly along c, with 39% of its kinetic energy on Rb, 26% on F, 25% on V and 10% on O; and the lowest mode of the waves that double the cell, at q = (1/2, 0, 1/2), is 21 cm⁻¹, with 55% of its kinetic energy on Rb and 37% on F (22% on F1). Under 40 cm⁻¹ the fit can be off by tens of cm⁻¹, and can hide a weak instability. A mode can be low because its atoms are heavy, so these shares needn't show which atom is held most loosely.", "At 300 K its phonons are strongly damped. Heat then also shifts their frequencies, which is left out, and can change the value by a third or more.", "A separate calculation of its harmonic spectrum, by frozen waves, found no imaginary mode at its own wavevectors."]}, "run_times": {"this_property": ["Drawing of randomly displaced supercells: 3 s on 4 vCPUs (AMD EPYC).", "r²SCAN+U single point, 34 runs (spin-polarised): from 39 s (144 atoms, 2 k-points) to 2.6 min (240 atoms, 2 k-points) on 16 vCPUs, summing to 51 min.", "PBEsol+U single point, 3 runs (48 atoms, spin-polarised): from 13 s (18 k-points) to 35 s (75 k-points) on 16 vCPUs (AMD EPYC), summing to 62 s.", "PBEsol+U search for the lowest filling of the orbitals (48 atoms, 4 k-points, spin-polarised, light settings): 23 s on 4 vCPUs (AMD EPYC).", "PBEsol+U relaxation (48 atoms, 18 k-points, spin-polarised, 6 steps): 35 s on 16 vCPUs (AMD EPYC).", "PBEsol+U single point with band energies, 2 runs (48 atoms, 75 k-points, spin-polarised): 87 s (bands at 56 k-points) and 95 s (bands at 33 k-points) on 16 vCPUs (AMD EPYC).", "PBEsol+U DFPT permittivity and Born charges with their ground state (48 atoms, 24 k-points, further k-points of its own for the field's response, spin-polarised): 84 s on 16 vCPUs (AMD EPYC).", "phono3py and FourPhonon, phonon Boltzmann transport with three-phonon scattering and randomly sampled four-phonon processes, after a fit of force constants to given forces (24 atoms, 273 three-phonon q-points): 4.6 min on 16 vCPUs (Intel Xeon).", "Together these used 16 vCPU-hours."]}}